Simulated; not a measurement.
{"material": "monolayer MoSSe (S side down) on Pt(100)", "family": "contacts to monolayer semiconductors", "design": {"channel": "S-down-MoSSe", "contact": "Pt", "face": "(100)"}, "system": "monolayer MoSSe (S side down) on Pt(100)", "channel": "MoSSe (S side down)", "contact": "Pt", "contact_structure": "fcc", "contact_face": "(100)", "method": "One unstrained sheet on a slab of the contact, relaxed in r²SCAN+rVV10 by our DFT code, with 0.1 eV of Gaussian smearing, from a structure that the learned potential PET-MAD had chosen and relaxed. The free sheet's HSE06 band edges, with spin–orbit shifts from r²SCAN in VASP, are placed by the electrostatic potential at the sheet's innermost atoms. The values are the cells' weighted mean.", "check_against_measurements": {"summary": "Against published spectra of 18 monolayers on clean conductors (such as those of Bruix et al.), hole barriers were 0.20 eV off (root mean square, and 0.64 at worst), and the change from one channel to another 0.13 eV off, while three monolayer transistors' electron barriers (Xing et al. and Liu et al.) were 0.16 to 0.63 eV under the calculated ones. The change from one contact to another is much less sure: in those spectra it was 0.23 eV off, no better than predicting no change (0.20), and in devices, mostly of thicker flakes that were calculated as one sheet, it was 0.34 eV off against 0.42, a gain that rests on one laboratory's series, with only 5 of 14 large calculated changes measured at half their size or more. One more measured contact gave no result, as its relaxation didn't settle. A later comparison, with one spectrum each of MoSSe, WSSe, PtTe₂, phosphorene, arsenene and PbI₂ (such as that of Sakano et al.), was worse: their hole barriers were 0.38 eV off (0.73 for phosphorene), and a change of channel 0.41 eV, against 0.73 for predicting none. Beyond those, only the dichalcogenides of Mo and W, PtSe₂, InSe and GaSe were compared. The other properties, the metallic compounds and most of the other contacts weren't.", "properties": {"electron barrier": {"bar": "missed, with an error of 0.23 eV in a change of contact in spectra, against 0.20 for predicting no change, though it met the bar in devices and, over all the spectra, for a change of channel", "least_change_taken_as_resolved": "0.45 eV"}, "hole barrier": {"bar": "missed, with an error of 0.23 eV in a change of contact in spectra, against 0.20 for predicting no change, though it met the bar in devices and, over all the spectra, for a change of channel", "least_change_taken_as_resolved": "0.45 eV"}}, "failed": {"a barrier's change between two contacts, against spectra": "an error in a change of 0.23 eV, against a bar of 0.40 and 0.20 for predicting no change, though it beat that against devices"}}, "limits": "This is an ideal, clean and static contact to an undoped sheet, unlike a metal that is evaporated straight onto one. The free sheet's edges are moved rigidly, which leaves out the contact's screening of the gap and the mixing of their states. Barriers read from transistors can be far lower. Only pure Fe, Co and Ni have spin, and no charge density wave is looked for, though a contact's free top layer can relax into one. The sheet can shift one thin slab's work function by up to about 0.3 eV.", "notes": ["its edges are moved with the potential at its middle, so once carriers enter a band that lies on one side, the barriers can be off by about 0.3 eV"], "caution": "Some of these results are doubtful; see the notes after them.", "definitions": "The electron barrier is the sheet's conduction edge less the Fermi level, and the hole barrier the Fermi level less its valence edge. The spacing is between the two facing planes of atoms. The work of separation parts the two without letting either relax.", "free_sheet": {"structure": "Janus 2H", "lattice_A": [3.237, 3.237], "ionisation_energy_eV": 6.376, "electron_affinity_eV": 4.429}, "values": {"electron_barrier_eV": 0.79, "hole_barrier_eV": 1.157, "work_function_of_slab_underside_eV": 5.824, "vacuum_level_change_on_adding_sheet_eV": -1.401, "rigid_work_of_separation_J_per_m2": 1.697, "spacing_between_outer_planes_A": 2.219}, "cells": [{"contact_thickness": "5 planes", "contact_strains": [0.01, -0.0281], "area_A2": 45.36, "weight": 0.5, "values": {"electron_barrier_eV": 0.787, "hole_barrier_eV": 1.16, "work_function_of_slab_underside_eV": 5.815, "vacuum_level_change_on_adding_sheet_eV": -1.39, "rigid_work_of_separation_J_per_m2": 1.677, "spacing_between_outer_planes_A": 2.225}, "largest_force_eV_per_A": 0.022, "structure_from_learned_potential": {"cell_A": [[0.0, 5.606, 0.0], [-8.092, -2.803, 0.0], [0.0, 0.0, 27.47]], "symbols": ["Mo", "S", "Se", "Mo", "S", "Se", "Mo", "S", "Se", "Mo", "S", "Se", "Mo", "S", "Se", "Pt", "Pt", "Pt", "Pt", "Pt", "Pt", "Pt", "Pt", "Pt", "Pt", "Pt", "Pt", "Pt", "Pt", "Pt", "Pt", "Pt", "Pt", "Pt", "Pt", "Pt", "Pt", "Pt", "Pt", "Pt", "Pt", "Pt", "Pt", "Pt", "Pt"], "positions_A": [[-7.28, 0.996, 18.783], [-7.327, 2.844, 17.251], [-7.279, 2.864, 20.468], [-4.044, 1.015, 18.768], [-4.041, 2.83, 17.176], [-4.044, 2.866, 20.464], [-5.659, 3.774, 18.766], [-5.648, 5.658, 17.279], [-5.654, 5.654, 20.452], [-0.809, 0.996, 18.784], [-0.761, 2.844, 17.251], [-0.809, 2.864, 20.47], [-2.43, 3.774, 18.766], [-2.44, 5.658, 17.278], [-2.434, 5.654, 20.452], [0.042, -0.0, 15.014], [-2.675, 0.0, 15.003], [-5.414, -0.001, 15.005], [-0.042, 2.803, 15.015], [-2.719, 2.8, 14.966], [-5.376, 2.798, 14.96], [-6.743, 1.402, 12.975], [-1.349, 4.204, 12.975], [-4.046, 4.204, 12.975], [-6.743, -1.402, 12.975], [-1.349, 1.402, 12.975], [-4.046, 1.402, 12.975], [-5.394, 0.0, 10.961], [0.0, 2.803, 10.961], [-2.697, 2.803, 10.961], [-5.394, 2.803, 10.961], [0.0, 0.0, 10.961], [-2.697, 0.0, 10.961], [-4.046, -1.402, 8.951], [-6.743, -1.402, 8.951], [-1.349, 1.402, 8.951], [-4.046, 1.402, 8.951], [-6.743, 1.402, 8.951], [-1.349, 4.204, 8.951], [-2.697, 2.803, 7.0], [-5.394, 2.803, 7.0], [0.0, 0.0, 7.0], [-2.697, 0.0, 7.0], [-5.394, 0.0, 7.0], [0.0, 2.803, 7.0]]}, "structure_after_dft": {"cell_A": [[0.0, 5.606, 0.0], [-8.092, -2.803, 0.0], [0.0, 0.0, 27.47]], "symbols": ["Mo", "S", "Se", "Mo", "S", "Se", "Mo", "S", "Se", "Mo", "S", "Se", "Mo", "S", "Se", "Pt", "Pt", "Pt", "Pt", "Pt", "Pt", "Pt", "Pt", "Pt", "Pt", "Pt", "Pt", "Pt", "Pt", "Pt", "Pt", "Pt", "Pt", "Pt", "Pt", "Pt", "Pt", "Pt", "Pt", "Pt", "Pt", "Pt", "Pt", "Pt", "Pt"], "positions_A": [[-7.269, 0.986, 18.754], [-7.33, 2.829, 17.2], [-7.273, 2.857, 20.441], [-4.037, 1.003, 18.749], [-4.035, 2.815, 17.134], [-4.037, 2.862, 20.433], [-5.657, 3.769, 18.732], [-5.63, 5.649, 17.236], [-5.648, 5.642, 20.433], [-0.804, 0.985, 18.754], [-0.742, 2.829, 17.203], [-0.801, 2.856, 20.441], [-2.416, 3.77, 18.732], [-2.445, 5.649, 17.235], [-2.426, 5.643, 20.433], [0.048, -0.022, 14.992], [-2.67, -0.015, 15.004], [-5.422, -0.015, 15.004], [-0.048, 2.783, 14.993], [-2.719, 2.789, 14.934], [-5.372, 2.786, 14.933], [-6.743, 1.402, 12.948], [-1.349, 4.204, 12.948], [-4.046, 4.204, 12.948], [-6.743, -1.402, 12.948], [-1.349, 1.402, 12.948], [-4.046, 1.402, 12.948], [-5.394, 0.0, 10.968], [0.0, 2.803, 10.968], [-2.697, 2.803, 10.968], [-5.394, 2.803, 10.968], [0.0, 0.0, 10.968], [-2.697, 0.0, 10.968], [-4.046, -1.402, 8.996], [-6.743, -1.402, 8.996], [-1.349, 1.402, 8.996], [-4.046, 1.402, 8.996], [-6.743, 1.402, 8.996], [-1.349, 4.204, 8.996], [-2.697, 2.803, 7.058], [-5.394, 2.803, 7.058], [0.0, 0.0, 7.058], [-2.697, 0.0, 7.058], [-5.394, 0.0, 7.058], [0.0, 2.803, 7.058]]}}, {"contact_thickness": "6 planes", "contact_strains": [0.01, -0.0281], "area_A2": 45.36, "weight": 0.5, "values": {"electron_barrier_eV": 0.793, "hole_barrier_eV": 1.154, "work_function_of_slab_underside_eV": 5.833, "vacuum_level_change_on_adding_sheet_eV": -1.411, "rigid_work_of_separation_J_per_m2": 1.718, "spacing_between_outer_planes_A": 2.213}, "largest_force_eV_per_A": 0.021, "structure_from_learned_potential": {"cell_A": [[0.0, 5.606, 0.0], [-8.092, -2.803, 0.0], [0.0, 0.0, 29.489]], "symbols": ["Mo", "S", "Se", "Mo", "S", "Se", "Mo", "S", "Se", "Mo", "S", "Se", "Mo", "S", "Se", "Pt", "Pt", "Pt", "Pt", "Pt", "Pt", "Pt", "Pt", "Pt", "Pt", "Pt", "Pt", "Pt", "Pt", "Pt", "Pt", "Pt", "Pt", "Pt", "Pt", "Pt", "Pt", "Pt", "Pt", "Pt", "Pt", "Pt", "Pt", "Pt", "Pt", "Pt", "Pt", "Pt", "Pt", "Pt", "Pt"], "positions_A": [[-7.279, 0.996, 20.803], [-7.326, 2.844, 19.27], [-7.277, 2.864, 22.488], [-4.043, 1.015, 20.787], [-4.04, 2.83, 19.195], [-4.043, 2.866, 22.484], [-5.657, 3.774, 20.785], [-5.646, 5.658, 19.298], [-5.652, 5.654, 22.471], [-0.808, 0.996, 20.804], [-0.76, 2.844, 19.271], [-0.808, 2.865, 22.489], [-2.428, 3.774, 20.786], [-2.439, 5.658, 19.298], [-2.433, 5.654, 22.472], [0.042, 0.002, 17.032], [-2.675, -0.001, 17.022], [-5.414, -0.001, 17.023], [-0.042, 2.805, 17.033], [-2.719, 2.798, 16.985], [-5.376, 2.798, 16.979], [-6.743, 1.402, 14.996], [-1.349, 4.204, 14.996], [-4.046, 4.204, 14.996], [-6.743, -1.402, 14.996], [-1.349, 1.402, 14.996], [-4.046, 1.402, 14.996], [-5.394, 0.0, 12.977], [0.0, 2.803, 12.977], [-2.697, 2.803, 12.977], [-5.394, 2.803, 12.977], [0.0, 0.0, 12.977], [-2.697, 0.0, 12.977], [-4.046, -1.402, 10.961], [-6.743, -1.402, 10.961], [-1.349, 1.402, 10.961], [-4.046, 1.402, 10.961], [-6.743, 1.402, 10.961], [-1.349, 4.204, 10.961], [-2.697, 2.803, 8.951], [-5.394, 2.803, 8.951], [0.0, 0.0, 8.951], [-2.697, 0.0, 8.951], [-5.394, 0.0, 8.951], [0.0, 2.803, 8.951], [-1.349, 1.402, 7.0], [-4.046, 1.402, 7.0], [-6.743, 1.402, 7.0], [-1.349, 4.204, 7.0], [-4.046, -1.402, 7.0], [-6.743, -1.402, 7.0]]}, "structure_after_dft": {"cell_A": [[0.0, 5.606, 0.0], [-8.092, -2.803, 0.0], [0.0, 0.0, 29.489]], "symbols": ["Mo", "S", "Se", "Mo", "S", "Se", "Mo", "S", "Se", "Mo", "S", "Se", "Mo", "S", "Se", "Pt", "Pt", "Pt", "Pt", "Pt", "Pt", "Pt", "Pt", "Pt", "Pt", "Pt", "Pt", "Pt", "Pt", "Pt", "Pt", "Pt", "Pt", "Pt", "Pt", "Pt", "Pt", "Pt", "Pt", "Pt", "Pt", "Pt", "Pt", "Pt", "Pt", "Pt", "Pt", "Pt", "Pt", "Pt", "Pt"], "positions_A": [[-7.268, 0.987, 20.761], [-7.332, 2.83, 19.207], [-7.27, 2.859, 22.447], [-4.036, 1.003, 20.754], [-4.034, 2.814, 19.129], [-4.035, 2.864, 22.434], [-5.656, 3.771, 20.736], [-5.63, 5.651, 19.242], [-5.646, 5.644, 22.438], [-0.804, 0.986, 20.762], [-0.74, 2.83, 19.209], [-0.8, 2.859, 22.447], [-2.414, 3.772, 20.736], [-2.443, 5.651, 19.242], [-2.426, 5.644, 22.438], [0.049, -0.029, 17.004], [-2.669, -0.021, 17.014], [-5.422, -0.019, 17.014], [-0.049, 2.779, 17.005], [-2.722, 2.785, 16.963], [-5.371, 2.783, 16.96], [-6.743, 1.402, 14.96], [-1.349, 4.204, 14.96], [-4.046, 4.204, 14.96], [-6.743, -1.402, 14.96], [-1.349, 1.402, 14.96], [-4.046, 1.402, 14.96], [-5.394, 0.0, 12.97], [0.0, 2.803, 12.97], [-2.697, 2.803, 12.97], [-5.394, 2.803, 12.97], [0.0, 0.0, 12.97], [-2.697, 0.0, 12.97], [-4.046, -1.402, 10.989], [-6.743, -1.402, 10.989], [-1.349, 1.402, 10.989], [-4.046, 1.402, 10.989], [-6.743, 1.402, 10.989], [-1.349, 4.204, 10.989], [-2.697, 2.803, 9.016], [-5.394, 2.803, 9.016], [0.0, 0.0, 9.016], [-2.697, 0.0, 9.016], [-5.394, 0.0, 9.016], [0.0, 2.803, 9.016], [-1.349, 1.402, 7.074], [-4.046, 1.402, 7.074], [-6.743, 1.402, 7.074], [-1.349, 4.204, 7.074], [-4.046, -1.402, 7.074], [-6.743, -1.402, 7.074]]}}], "notes_on_the_results": {"notes": ["the sheet is polar, so its ionisation energy and affinity are those of the side that faces the contact; on the free sheet's far side the vacuum level differs from that side's by −0.74 eV, in r²SCAN", "the sheet is chemically bound, by over 1 J/m², so mixed states may lie in its gap, and the barriers only say where the free sheet's edges would lie"]}, "run_times": ["starting structure from the learned potential PET-MAD, 2 runs (45 to 51 atoms): 35 to 52 s each on 16 vCPUs (AMD EPYC).", "r²SCAN+rVV10 relaxation in our DFT code, 2 runs (45 to 51 atoms): 167 to 203 s each on 16 vCPUs (AMD EPYC).", "r²SCAN+rVV10 single point in our DFT code, 2 runs (45 to 51 atoms): 167 to 230 s each on 16 vCPUs (AMD EPYC).", "r²SCAN+rVV10 single points on the whole and its two parts in our DFT code, 2 runs (45 to 51 atoms): 203 to 302 s each on 16 vCPUs (Intel Xeon)."]}